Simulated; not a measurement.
{"formula": "Ba2Zn3Si4", "space_group": "C2/m", "property": "electric field gradients and quadrupole couplings", "method": {"name": "r²SCAN", "program": "dft", "known_error": "In our tests on 74 crystals, 83 quadrupole couplings of various elements lay typically 10% from the measured ones, and within 25% four times in five, though small ones can be far off."}, "notes": ["The gradients are for atoms at rest. Vzz is the tensor's principal value of largest size. A coupling is the size of eQVzz/h, for the isotope's tabulated quadrupole moment Q (Stone, IAEA, INDC(NDS)-0833, 2021). A site's number counts its element's sites in the structure's order."], "caution": "Some of these results are doubtful; see the notes after them.", "values": {"sites": {"Ba1": {"Vzz_1e21_V_per_m2": 6.07, "asymmetry": 0.32, "isotope": "137Ba", "quadrupole_coupling_size_MHz": 34.6, "highest_NQR_line_MHz": 17.6}, "Ba2": {"Vzz_1e21_V_per_m2": -2.24, "asymmetry": 0.8, "isotope": "137Ba", "quadrupole_coupling_size_MHz": 12.8, "highest_NQR_line_MHz": 7.04}, "Zn1": {"Vzz_1e21_V_per_m2": -1.48, "asymmetry": 0.98, "isotope": "67Zn", "quadrupole_coupling_size_MHz": 4.37, "highest_NQR_line_MHz": 1.16}, "Zn2": {"Vzz_1e21_V_per_m2": -2.07, "asymmetry": 0.47, "Vzz_axis": "at 59° to its shortest bond (to Si)", "isotope": "67Zn", "quadrupole_coupling_size_MHz": 6.1, "highest_NQR_line_MHz": 1.76}, "Zn3": {"Vzz_1e21_V_per_m2": -2.13, "asymmetry": 0.32, "Vzz_axis": "at 64° to its shortest bond (to Si)", "isotope": "67Zn", "quadrupole_coupling_size_MHz": 6.29, "highest_NQR_line_MHz": 1.85}, "Si1": {"Vzz_1e21_V_per_m2": 2.53, "asymmetry": 0.02}, "Si2": {"Vzz_1e21_V_per_m2": 3.1, "asymmetry": 0.03}, "Si3": {"Vzz_1e21_V_per_m2": -2.7, "asymmetry": 0.15}, "Si4": {"Vzz_1e21_V_per_m2": 1.97, "asymmetry": 0.42}}}, "structure": {"cell": {"a": 11.4, "b": 4.461, "c": 15.294, "beta": 95.44}, "sites": [["Ba", "4i", 0.0643, 0, 0.3673], ["Ba", "4i", 0.1644, 0, 0.0932], ["Zn", "4i", 0.103, 0, 0.8439], ["Zn", "4i", 0.2162, 0, 0.5695], ["Zn", "4i", 0.3431, 0, 0.2987], ["Si", "4i", 0.2659, 0, 0.7412], ["Si", "4i", 0.3943, 0, 0.4687], ["Si", "4i", 0.4387, 0, 0.0585], ["Si", "4i", 0.477, 0, 0.7921]], "relaxed_in": "r²SCAN", "starting_structure": "a guess, made by putting other elements into another crystal's structure, and relaxing or resizing it with learned potentials"}, "ground_state": {"method": "r²SCAN", "program": "dft", "energy_above_hull_meV_per_atom": 36, "magnetic_order": "none"}, "notes_on_the_results": {"notes": ["At Ba1, Ba2, Si1, Si2, Si3 and Si4, a coarser mesh of k-points may change the gradient by up to a quarter, or by 0.04 × 10²¹ V/m² where it is small.", "Where the asymmetry is near 1, Vzz's sign and axis say little."]}, "run_times": {"this_property": ["r²SCAN single point with electric field gradients, 2 runs (18 atoms): 18 s (288 k-points) and 33 s (540 k-points) on 16 vCPUs (AMD EPYC)."]}}